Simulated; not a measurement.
{"formula": "La2MnGe3", "space_group": "Pmm2", "property": "electric field gradients and quadrupole couplings", "method": {"name": "r²SCAN", "program": "dft", "known_error": "In our tests on 74 crystals, none a known magnet or with a U, 83 quadrupole couplings lay typically 10% from the measured ones, but small ones can be far off, and in four salts with nearly degenerate d orbitals Fe's Mössbauer splittings were mostly 1.6 to 3 times too large."}, "notes": ["The gradients are for atoms at rest. Vzz is the tensor's principal value of largest size. A coupling is the size of eQVzz/h, for the isotope's tabulated quadrupole moment Q (Stone, IAEA, INDC(NDS)-0833, 2021). A site's number counts its element's sites in the structure's order.", "The gradients are those of the magnetic state, whose order, uneven filling of the orbitals or slight distortion can give a site a gradient or an asymmetry that the structure's symmetry forbids. Where it makes a site's atoms differ, the largest is given. An NQR line leaves out the hyperfine field of that order, which would split it.", "The remaining notes are on the crystal's structure and ground state.", "r²SCAN can give a metal moments that are too large, or that the real one lacks, and can choose the wrong order."], "structure": {"cell": {"a": 4.38, "b": 4.387, "c": 7.408}, "sites": [["La", "1a", 0, 0, 0], ["La", "1b", 0, 0.5, 0.5151], ["Mn", "1c", 0.5, 0, 0.3362], ["Ge", "1c", 0.5, 0, 0.6694], ["Ge", "1d", 0.5, 0.5, 0.1826], ["Ge", "1d", 0.5, 0.5, 0.8435]], "relaxed_in": "r²SCAN", "starting_structure": "a guess, made by putting other elements into a known structure and scaling its cell"}, "values": {"sites": {"La1": {"Vzz_1e21_V_per_m2": -2.24, "asymmetry": 0.48, "isotope": "139La", "quadrupole_coupling_size_MHz": 11.1, "highest_NQR_line_MHz": 2.33}, "La2": {"Vzz_1e21_V_per_m2": -0.81, "asymmetry": 0.43, "isotope": "139La", "quadrupole_coupling_size_MHz": 4.05, "highest_NQR_line_MHz": 0.851}, "Mn": {"Vzz_1e21_V_per_m2": 5.86, "asymmetry": 0.19, "Vzz_axis": "along a", "isotope": "55Mn", "quadrupole_coupling_size_MHz": 46.8, "highest_NQR_line_MHz": 13.9}, "Ge1": {"Vzz_1e21_V_per_m2": 11.2, "asymmetry": 0.05, "isotope": "73Ge", "quadrupole_coupling_size_MHz": 53.3, "highest_NQR_line_MHz": 8.88}, "Ge2": {"Vzz_1e21_V_per_m2": 9.84, "asymmetry": 0.74, "isotope": "73Ge", "quadrupole_coupling_size_MHz": 46.6, "highest_NQR_line_MHz": 7.42}, "Ge3": {"Vzz_1e21_V_per_m2": -11.8, "asymmetry": 0.5, "isotope": "73Ge", "quadrupole_coupling_size_MHz": 55.7, "highest_NQR_line_MHz": 9.09}}}, "ground_state": {"method": "r²SCAN", "program": "dft", "energy_above_hull_meV_per_atom": 68, "magnetic_order": "ferromagnetic"}, "notes_on_the_results": {"notes": ["By Löwdin's projections, Mn's d orbitals hold 5.55 electrons, and dxy + dx²−y² − (dxz + dyz)/2 − dz² is +0.05, with z along the axis of Vzz. These counts move charge from anions to cations, so they compare only between sites with like neighbours, and to about 0.03 electron. A positive imbalance makes Vzz more positive, but uneven p orbitals, which aren't counted, often outweigh it.", "At La1, La2, Ge1, Ge2 and Ge3, a coarser mesh of k-points may change the gradient by up to a quarter, or by 0.04 × 10²¹ V/m² where it is small."]}, "run_times": {"this_property": ["r²SCAN single point with electric field gradients, 2 runs (6 atoms, spin-polarised): 1.7 min (1,320 k-points) and 4.2 min (2,704 k-points) on 16 vCPUs (Intel Xeon).", "r²SCAN single point (6 atoms, 648 k-points, spin-polarised): 64 s on 16 vCPUs (Intel Xeon).", "Together these used 1.8 vCPU-hours."]}}